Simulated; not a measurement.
{"formula": "Ag2CrO5", "space_group": "C2/c", "property": "electric field gradients and quadrupole couplings", "method": {"name": "r²SCAN", "program": "dft", "known_error": "In our tests on 74 crystals, none a known magnet or with a U, 83 quadrupole couplings lay typically 10% from the measured ones, but small ones can be far off, and in four salts with nearly degenerate d orbitals Fe's Mössbauer splittings were mostly 1.6 to 3 times too large."}, "notes": ["The gradients are for atoms at rest. Vzz is the tensor's principal value of largest size. A coupling is the size of eQVzz/h, for the isotope's tabulated quadrupole moment Q (Stone, IAEA, INDC(NDS)-0833, 2021). A site's number counts its element's sites in the structure's order.", "The gradients are those of the magnetic state, whose order, uneven filling of the orbitals or slight distortion can give a site a gradient or an asymmetry that the structure's symmetry forbids. Where it makes a site's atoms differ, the largest is given. An NQR line leaves out the hyperfine field of that order, which would split it.", "The remaining notes are on the crystal's structure and ground state.", "Where the moments lie on non-metals, the gap in r²SCAN can be far narrower than a hybrid functional's.", "r²SCAN can choose the wrong magnetic order, or give one to a crystal that really has none."], "caution": "Some of these results are doubtful; see the notes after them.", "structure": {"cell": {"a": 13.859, "b": 7.403, "c": 10.122, "beta": 120.09}, "sites": [["Ag", "8f", 0.0359, 0.2225, 0.4854], ["Ag", "8f", 0.1374, 0.0742, 0.8319], ["Cr", "8f", 0.17, 0.4455, 0.3025], ["O", "8f", 0.009, 0.0521, 0.8808], ["O", "8f", 0.0713, 0.4529, 0.6514], ["O", "8f", 0.1181, 0.274, 0.35], ["O", "8f", 0.226, 0.411, 0.9456], ["O", "8f", 0.2328, 0.1357, 0.7307]], "relaxed_in": "r²SCAN", "starting_structure": "a calculated one from the Alexandria database"}, "values": {"sites": {"Ag1": {"Vzz_1e21_V_per_m2": 1.1, "asymmetry": 0.74}, "Ag2": {"Vzz_1e21_V_per_m2": 5.46, "asymmetry": 0.94}, "Cr": {"Vzz_1e21_V_per_m2": -1.14, "asymmetry": 0.58, "isotope": "53Cr", "quadrupole_coupling_size_MHz": 4.15, "highest_NQR_line_MHz": 2.19}, "O1": {"Vzz_1e21_V_per_m2": 6.73, "asymmetry": 0.36, "Vzz_axis": "at 32° to its shortest bond (to Ag)", "isotope": "17O", "quadrupole_coupling_size_MHz": 4.16, "highest_NQR_line_MHz": 1.22}, "O2": {"Vzz_1e21_V_per_m2": 4.57, "asymmetry": 0.08, "Vzz_axis": "at 22° to its shortest bond (to Cr)", "isotope": "17O", "quadrupole_coupling_size_MHz": 2.83, "highest_NQR_line_MHz": 0.847}, "O3": {"Vzz_1e21_V_per_m2": 4.45, "asymmetry": 0.91, "Vzz_axis": "at 18° to its shortest bond (to Cr)", "isotope": "17O", "quadrupole_coupling_size_MHz": 2.75, "highest_NQR_line_MHz": 0.739}, "O4": {"Vzz_1e21_V_per_m2": 5.66, "asymmetry": 0.44, "Vzz_axis": "at 36° to its shortest bond (to Cr)", "isotope": "17O", "quadrupole_coupling_size_MHz": 3.5, "highest_NQR_line_MHz": 1.01}, "O5": {"Vzz_1e21_V_per_m2": 5.77, "asymmetry": 0.28, "Vzz_axis": "at 25° to its shortest bond (to Cr)", "isotope": "17O", "quadrupole_coupling_size_MHz": 3.57, "highest_NQR_line_MHz": 1.05}}}, "ground_state": {"method": "r²SCAN", "program": "dft", "energy_above_hull_meV_per_atom": 82, "magnetic_order": "antiferromagnetic"}, "notes_on_the_results": {"notes": ["By Löwdin's projections, O1's p orbital along the axis of Vzz holds 1.52 electrons, and the two across it 1.66 each on average; O4's p orbital along the axis of Vzz holds 1.51 electrons, and the two across it 1.63 each on average; O5's p orbital along the axis of Vzz holds 1.51 electrons, and the two across it 1.65 each on average. These counts move charge from anions to cations, so they compare only between sites with like neighbours, and to about 0.03 electron. In our tests an imbalance of under 0.2 electron followed the gradient poorly.", "Where the asymmetry is near 1, Vzz's sign and axis say little."]}, "run_times": {"this_property": ["r²SCAN single point with electric field gradients (32 atoms, 100 k-points, spin-polarised): 2.5 min on 16 vCPUs (Intel Xeon).", "r²SCAN single point (32 atoms, 100 k-points, spin-polarised): 3.6 min on 16 vCPUs (Intel Xeon).", "Together these used 99 vCPU-minutes."]}}